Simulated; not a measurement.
{"formula": "LiNO3·3H2O", "space_group": "Cmcm", "property": "phonon spectrum", "method": {"name": "harmonic phonons by finite displacements in r²SCAN+rVV10", "program": "Our DFT code for the forces and phonopy 4.13 for the interpolation, with our own scripts for the force constants and sums", "known_error": "In our tests of r²SCAN, 11 of 136 crystals with a measured structure had an imaginary mode, and in 7 crystals whose lowest mode was at 20i to 73i cm⁻¹, VASP's lay within 9 cm⁻¹ of it."}, "notes": ["The force constants are from frozen waves at 6 distinct wavevectors, on a superlattice that is at least 11 Å across.", "The LO–TO splitting is from Born charges and ε∞ found by perturbation theory in our DFT code with r²SCAN.", "The optical frequencies at Γ are without the shift of the longitudinal modes.", "The zone's boundary is listed only where a wave doubles the cell.", "The dispersion's lines are in the reciprocal axes of the conventional cell, and run from Γ up to the wave that doubles the primitive cell. A point with * is interpolated, which is least sure for the lowest branches, and can make a real mode imaginary. At ζ = 0 the longitudinal modes have their shift for that direction.", "A negative frequency is an imaginary one.", "Wavevectors q are in the reciprocal axes of the conventional cell. After ≡ comes the shortest equivalent one.", "The remaining notes are on the crystal's structure and ground state.", "The gap in r²SCAN+rVV10 is typically 20 to 30% too narrow, by our tests."], "caution": "Some of these results are doubtful; see the notes after them.", "values": {"has_imaginary_modes": true, "most_imaginary_frequency_cm-1": -157, "most_imaginary_at": "Γ", "highest_frequency_cm-1": 3720, "optical_frequencies_at_gamma_cm-1": [-157, -147, 55, 62, 101, 104, 110, 112, 113, 113, 140, 146, 150, 152, 171, 202, 207, 208, 225, 226, 228, 250, 259, 261, 268, 273, 292, 296, 307, 324, 329, 363, 369, 480, 482, 499, 526, 540, 549, 555, 556, 559, 569, 631, 654, 684, 687, 731, 731, 731, 733, 786, 807, 823, 828, 832, 857, 1085, 1086, 1327, 1344, 1433, 1450, 1605, 1618, 1634, 1639, 1699, 1715, 3444, 3456, 3483, 3489, 3617, 3631, 3647, 3650, 3650, 3652, 3671, 3676], "highest_longitudinal_frequency_at_gamma_cm-1": 3720, "frequencies_at_zone_boundary_cm-1": {"q = (1/2, 1/2, 0)": [-154, -137, 19, 49, 56, 63, 93, 98, 101, 112, 113, 124, 133, 137, 141, 151, 152, 163, 204, 207, 210, 220, 225, 226, 252, 260, 262, 269, 276, 280, 289, 308, 311, 329, 368, 370, 481, 493, 507, 520, 534, 551, 563, 578, 580, 597, 618, 622, 683, 725, 730, 731, 731, 732, 780, 803, 824, 825, 830, 863, 1086, 1086, 1344, 1346, 1442, 1442, 1604, 1615, 1638, 1661, 1695, 1706, 3447, 3468, 3488, 3491, 3617, 3626, 3648, 3650, 3650, 3658, 3680, 3686], "q = (1, 0, 0) ≡ (0, 1, 0)": [-142, -132, 7, 29, 69, 86, 102, 105, 105, 110, 114, 124, 127, 131, 132, 138, 151, 164, 200, 206, 207, 222, 226, 229, 234, 247, 256, 263, 271, 294, 311, 316, 322, 326, 364, 370, 477, 481, 499, 522, 540, 548, 555, 569, 569, 590, 633, 650, 669, 706, 730, 731, 731, 732, 786, 795, 819, 827, 835, 856, 1086, 1087, 1337, 1385, 1432, 1450, 1598, 1634, 1639, 1641, 1701, 1720, 3444, 3456, 3500, 3502, 3618, 3621, 3647, 3649, 3650, 3652, 3699, 3700], "q = (1/2, 1/2, 1/2)": [-34, -34, 63, 63, 90, 90, 100, 100, 123, 123, 133, 133, 139, 139, 151, 151, 186, 186, 199, 199, 208, 208, 224, 224, 228, 228, 270, 270, 273, 273, 280, 280, 301, 301, 406, 406, 441, 441, 540, 540, 565, 565, 587, 587, 589, 589, 624, 624, 704, 704, 730, 730, 732, 732, 802, 802, 816, 816, 829, 829, 1086, 1086, 1377, 1377, 1448, 1448, 1584, 1584, 1646, 1646, 1699, 1699, 3456, 3456, 3481, 3481, 3618, 3618, 3651, 3651, 3654, 3654, 3691, 3691], "q = (1, 0, 1/2) ≡ (0, 1, 1/2)": [17, 17, 66, 66, 98, 98, 98, 98, 110, 110, 123, 123, 133, 133, 161, 161, 188, 188, 188, 188, 206, 206, 234, 234, 246, 246, 250, 250, 264, 264, 298, 298, 303, 303, 398, 398, 441, 441, 537, 537, 561, 561, 577, 577, 593, 593, 660, 660, 670, 670, 730, 730, 733, 733, 801, 801, 813, 813, 829, 829, 1086, 1086, 1391, 1391, 1451, 1451, 1584, 1584, 1637, 1637, 1708, 1708, 3449, 3449, 3488, 3488, 3617, 3617, 3649, 3649, 3652, 3652, 3702, 3702], "q = (0, 0, 1/2)": [20, 20, 53, 53, 64, 64, 74, 74, 127, 127, 128, 128, 146, 146, 149, 149, 187, 187, 192, 192, 200, 200, 228, 228, 251, 251, 255, 255, 259, 259, 301, 301, 316, 316, 400, 400, 444, 444, 538, 538, 553, 553, 566, 566, 605, 605, 669, 669, 678, 678, 730, 730, 732, 732, 806, 806, 818, 818, 830, 830, 1086, 1086, 1366, 1366, 1460, 1460, 1593, 1593, 1636, 1636, 1705, 1705, 3449, 3449, 3483, 3483, 3620, 3620, 3649, 3649, 3659, 3659, 3687, 3687]}, "dispersion_cm-1": {"(ζ, 0, 0)": {"ζ = 0": [-157, -147, 0, 0, 0, 55, 62, 101, 104, 111, 112, 113, 113, 140, 146, 152, 153, 171, 207, 208, 219, 226, 228, 234, 250, 259, 261, 268, 273, 292, 296, 307, 324, 329, 363, 369, 482, 497, 499, 526, 540, 555, 556, 559, 566, 569, 631, 684, 687, 691, 731, 731, 731, 733, 786, 807, 824, 828, 832, 857, 1085, 1086, 1327, 1344, 1433, 1450, 1605, 1618, 1634, 1656, 1699, 1715, 3444, 3478, 3483, 3489, 3617, 3631, 3647, 3650, 3650, 3661, 3671, 3676], "ζ = 1/2*": [-149, -143, 18, 51, 64, 76, 79, 95, 99, 112, 116, 118, 132, 138, 145, 152, 158, 158, 203, 208, 209, 223, 225, 229, 243, 257, 263, 271, 275, 281, 292, 307, 311, 329, 368, 369, 481, 493, 507, 521, 534, 553, 561, 578, 582, 599, 613, 625, 690, 717, 731, 731, 731, 732, 780, 803, 825, 825, 827, 863, 1085, 1087, 1340, 1349, 1442, 1442, 1607, 1612, 1638, 1661, 1695, 1707, 3446, 3470, 3487, 3492, 3617, 3626, 3647, 3650, 3650, 3658, 3681, 3683], "ζ = 1": [-142, -132, 7, 29, 69, 86, 102, 105, 105, 110, 114, 124, 127, 131, 132, 138, 151, 164, 200, 206, 207, 222, 226, 229, 234, 247, 256, 263, 271, 294, 311, 316, 322, 326, 364, 370, 477, 481, 499, 522, 540, 548, 555, 569, 569, 590, 633, 650, 669, 706, 730, 731, 731, 732, 786, 795, 819, 827, 835, 856, 1086, 1087, 1337, 1385, 1432, 1450, 1598, 1634, 1639, 1641, 1701, 1720, 3444, 3456, 3500, 3502, 3618, 3621, 3647, 3649, 3650, 3652, 3699, 3700]}, "(0, ζ, 0)": {"ζ = 0": [-157, -147, 0, 0, 0, 55, 62, 101, 104, 110, 112, 113, 113, 140, 146, 150, 153, 175, 202, 207, 208, 225, 226, 228, 259, 261, 268, 273, 285, 292, 296, 307, 329, 331, 363, 369, 480, 482, 499, 526, 540, 549, 555, 556, 559, 569, 631, 654, 684, 731, 731, 731, 732, 736, 786, 807, 823, 828, 832, 857, 1085, 1087, 1327, 1385, 1433, 1450, 1605, 1634, 1638, 1639, 1699, 1715, 3444, 3456, 3489, 3506, 3617, 3632, 3647, 3650, 3650, 3652, 3676, 3720], "ζ = 1/2*": [-152, -138, -15, 25, 63, 71, 79, 102, 104, 107, 112, 113, 123, 135, 139, 141, 152, 176, 200, 205, 209, 224, 228, 232, 236, 258, 261, 272, 276, 292, 304, 312, 326, 328, 364, 369, 478, 481, 499, 524, 540, 551, 555, 558, 563, 581, 632, 651, 678, 721, 730, 731, 731, 732, 786, 800, 821, 830, 832, 857, 1085, 1087, 1332, 1385, 1432, 1450, 1601, 1634, 1639, 1640, 1700, 1718, 3444, 3456, 3492, 3506, 3617, 3627, 3647, 3649, 3650, 3652, 3684, 3714], "ζ = 1": [-142, -132, 7, 29, 69, 86, 102, 105, 105, 110, 114, 124, 127, 131, 132, 138, 151, 164, 200, 206, 207, 222, 226, 229, 234, 247, 256, 263, 271, 294, 311, 316, 322, 326, 364, 370, 477, 481, 499, 522, 540, 548, 555, 569, 569, 590, 633, 650, 669, 706, 730, 731, 731, 732, 786, 795, 819, 827, 835, 856, 1086, 1087, 1337, 1385, 1432, 1450, 1598, 1634, 1639, 1641, 1701, 1720, 3444, 3456, 3500, 3502, 3618, 3621, 3647, 3649, 3650, 3652, 3699, 3700]}, "(0, 0, ζ)": {"ζ = 0": [-148, -147, 0, 0, 0, 55, 62, 102, 104, 110, 112, 113, 113, 140, 146, 150, 153, 171, 202, 208, 222, 225, 226, 228, 250, 259, 261, 268, 273, 292, 300, 307, 324, 329, 363, 398, 480, 482, 499, 526, 549, 555, 556, 559, 569, 631, 651, 654, 684, 687, 731, 731, 731, 733, 789, 807, 823, 828, 832, 857, 1085, 1086, 1327, 1344, 1450, 1493, 1605, 1618, 1634, 1639, 1699, 1715, 3444, 3456, 3483, 3489, 3617, 3631, 3647, 3650, 3652, 3671, 3676, 3680], "ζ = 1/4*": [-105, -104, 20, 39, 58, 62, 87, 89, 89, 107, 120, 125, 132, 146, 146, 148, 167, 168, 199, 208, 214, 215, 227, 232, 236, 255, 258, 269, 272, 289, 294, 297, 319, 325, 371, 412, 442, 471, 528, 532, 550, 554, 562, 567, 573, 624, 660, 663, 681, 684, 730, 730, 732, 733, 795, 804, 819, 825, 833, 846, 1085, 1086, 1342, 1357, 1451, 1483, 1597, 1607, 1635, 1638, 1700, 1711, 3446, 3454, 3482, 3487, 3618, 3626, 3647, 3651, 3654, 3667, 3678, 3687], "ζ = 1/2": [20, 20, 53, 53, 64, 64, 74, 74, 127, 127, 128, 128, 146, 146, 149, 149, 187, 187, 192, 192, 200, 200, 228, 228, 251, 251, 255, 255, 259, 259, 301, 301, 316, 316, 400, 400, 444, 444, 538, 538, 553, 553, 566, 566, 605, 605, 669, 669, 678, 678, 730, 730, 732, 732, 806, 806, 818, 818, 830, 830, 1086, 1086, 1366, 1366, 1460, 1460, 1593, 1593, 1636, 1636, 1705, 1705, 3449, 3449, 3483, 3483, 3620, 3620, 3649, 3649, 3659, 3659, 3687, 3687]}}, "density_of_states": {"bin_width_cm-1": 200, "percent_of_modes": [20, 20, 12, 11, 6, 2, 2, 4, 6, 0, 0, 0, 0, 0, 0, 0, 0, 5, 10], "percent_imaginary": 2.2}, "mean_frequency_cm-1": null, "zero_point_energy_meV_per_atom": null, "vibrational_entropy_J_per_K_mol_atoms": null, "isochoric_heat_capacity_J_per_K_mol_atoms": null}, "structure": {"cell": {"a": 6.492, "b": 12.566, "c": 5.933}, "sites": [["Li", "4a", 0, 0, 0], ["N", "4c", 0, 0.2161, 0.25], ["H", "8f", 0, 0.3056, 0.6195], ["H", "8g", 0.186, 0.5408, 0.25], ["H", "8g", 0.2041, 0.4171, 0.25], ["O", "4c", 0, 0.3168, 0.25], ["O", "4c", 0, 0.6476, 0.25], ["O", "8f", 0, 0.1684, 0.066], ["O", "8g", 0.2152, 0.982, 0.25]], "relaxed_in": "r²SCAN+rVV10", "starting_structure": "a measured one from the Crystallography Open Database"}, "ground_state": {"method": "r²SCAN+rVV10", "program": "our DFT code", "energy_above_hull_meV_per_atom": 1, "magnetic_order": "none"}, "notes_on_the_results": {"notes": ["There are imaginary modes at 4 of the 6 wavevectors that were calculated. The lowest calculated mode is 157i cm⁻¹ at Γ. It has 63% of its kinetic energy on O and 34% on H. H moves furthest. So the crystal would distort at 0 K, unless zero-point motion prevents it. Heat can make such a structure stable, which harmonic phonons can't show.", "The sums over the modes don't count as values, since they need every mode to be real. With every imaginary mode, which is 2.2% of all, taken as a real one of the same size, the sums over the zone give a mean frequency of 994 cm⁻¹, a zero-point energy of 184.9 meV per atom, and at 298 K an entropy of 15.3 and a heat capacity of 13.3 J/(K·mol of atoms). The lowest gap in the spectrum runs from 331 to 363 cm⁻¹.", "The remaining notes are on the crystal's structure and ground state.", "Its volume ends 7% smaller than in the measured structure from which it began. The calculation leaves out thermal and zero-point expansion."]}, "run_times": {"this_property": ["Our DFT code, r²SCAN+rVV10 single point (28 atoms, 48 k-points): 13 s on 4 vCPUs (AMD EPYC).", "Our DFT code, r²SCAN+rVV10 single point, 119 runs: from 5 s (28 atoms, 48 k-points) to 14 s (56 atoms, 24 k-points) on 16 vCPUs (AMD EPYC), summing to 19 min.", "Our DFT code, r²SCAN DFPT permittivity and Born charges with their ground state (28 atoms, 48 k-points, further k-points of its own for the field's response): 7 s on 16 vCPUs (AMD EPYC).", "phonopy, phonon spectrum and thermal properties from given force constants (28 atoms): 12 s on 4 vCPUs (AMD EPYC).", "phonopy, phonon density of states from given force constants (28 atoms): 4 s on 4 vCPUs (AMD EPYC).", "phonopy, phonon dispersion from given force constants (28 atoms): 2 s on 4 vCPUs (AMD EPYC).", "Together these used 5.2 vCPU-hours."]}}